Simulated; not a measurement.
{"formula": "BaBi2F8", "space_group": "C2/m", "property": "orbital make-up of the electronic states", "method": {"name": "r²SCAN, with Löwdin's projections of the states", "program": "our DFT code", "known_error": "In our tests on 61 crystals, our DFT code and VASP agreed within 0.05 eV on a centre and 1 point on a share nine times in ten, but another choice of orbitals often changes a share by 10 to 60% of itself, and typically moves a centre by 0.1 eV, or by 0.3 for an early metal's d and 0.7 for a metal's p."}, "notes": ["Our DFT code projects the states on free atoms' orbitals, made orthogonal by Löwdin's method, and our own script averages over energy, so counts and shares are approximate.", "A shell's centre is the mean energy of the middle 80% of its filled states, over all its element's atoms, and its marks are the means around their 10% and 90% points. Its count includes its share of the bonds, so a formally empty shell has one too.", "What a shell has below the lowest energy that is counted, as in the 2s bands of N, O and F, is left out, so its count can be short.", "Energies are from the valence-band top, and states are counted down to −12 eV, or −17 for Ba 5p and Bi 6s. A shell may have gaps between its marks, so its centre is a mean and needn't be a level. Weight in a distant band can pull a mark far out, and the centre too.", "The shares of the highest filled and the lowest empty state are means over any states that are degenerate with them. Those within 0.3 eV can differ, since a flatter band nearby can outweigh that state.", "The rest of the states lies in shells that aren't named, such as most elements' outer s, or in no orbital, as between the atoms. Most metals' empty p shells aren't projected on, so their neighbours' counts and shares take in part of that weight.", "The empty d shell of Ba is projected on for the shares, and not for the counts.", "The d shell of Ba is wide enough to take in part of the neighbours' states, so its weight in the filled states can be too high.", "These states are calculated without spin–orbit coupling, which would split Ba 5p and Bi 6p.", "The remaining notes are on the crystal's structure and ground state.", "Without spin–orbit coupling, the gap in r²SCAN of a compound of Pb, Bi or Po can be far wider than the real one, as it is in PbTe and Bi₂Te₃.", "With spin–orbit coupling a gap in r²SCAN is usually too narrow, so it needn't be nearer the real one than the gap without."], "structure": {"cell": {"a": 7.189, "b": 10.806, "c": 4.374, "beta": 100.86}, "sites": [["Ba", "2a", 0, 0, 0], ["Bi", "4h", 0, 0.3235, 0.5], ["F", "4g", 0, 0.2511, 0], ["F", "4i", 0.3826, 0, 0.2082], ["F", "8j", 0.1857, 0.1365, 0.5649]], "relaxed_in": "r²SCAN", "starting_structure": "a calculated one, made by putting other elements into a structure from the Materials Project or the Crystallography Open Database and relaxing it with the learned potential PET-OMat"}, "values": {"filled_shells": {"Ba 5p": {"electrons_per_atom": 6.0, "centre_eV": -9.95, "lower_mark_eV": -10.0, "upper_mark_eV": -9.1}, "Bi 6s": {"electrons_per_atom": 1.9, "centre_eV": -7.19, "lower_mark_eV": -9.4, "upper_mark_eV": -0.5}, "Bi 6p": {"electrons_per_atom": 0.9, "centre_eV": -4.21, "lower_mark_eV": -4.9, "upper_mark_eV": -3.2}, "F 2p": {"electrons_per_atom": 5.7, "centre_eV": -2.79, "lower_mark_eV": -4.5, "upper_mark_eV": -1.5}}, "shares_within_0.3_eV_of_the_valence_band_top_percent": {"F 2p": 70, "Bi 6s": 28, "the rest": 1}, "shares_within_0.3_eV_of_the_conduction_band_bottom_percent": {"Bi 6p": 74, "F 2p": 10, "Ba 5d": 5, "the rest": 11}, "shares_of_the_highest_filled_state_percent": {"F 2p": 71, "Bi 6s": 29, "the rest": 1}, "shares_of_the_lowest_empty_state_percent": {"Bi 6p": 67, "F 2p": 12, "Ba 5d": 8, "the rest": 13}}, "ground_state": {"method": "r²SCAN", "program": "our DFT code", "energy_above_hull_meV_per_atom": 4, "magnetic_order": "none"}, "notes_on_the_results": {"notes": ["The highest energy at which Ba 5p holds most of the states is −9.84 eV, and the next band begins 0.10 eV above that."]}, "run_times": {"this_property": ["Our DFT code, r²SCAN single point with density of states, 2 runs (11 atoms, 150 k-points, 1,300-point k-mesh for the density of states): 19 to 21 s each on 16 vCPUs (AMD EPYC).", "Of these, the runs added for the analysis of the shells (methods run: r²SCAN) used 5.6 vCPU-minutes.", "Of these, the runs added for the analysis of the band edges (methods run: r²SCAN) used 5.1 vCPU-minutes.", "A calculation may also rest on runs that weren't added for it."]}}